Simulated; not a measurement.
{"material": "Al₀.₅Ga₀.₅N/Al₀.₂₅Ga₀.₇₅N on GaN(0001)", "family": "junctions of wurtzite nitrides and oxides", "design": {"substrate": "GaN", "face": "0001", "first": "Al0.5Ga0.5N", "second": "Al0.25Ga0.75N"}, "junction": "Al₀.₅Ga₀.₅N/Al₀.₂₅Ga₀.₇₅N on GaN(0001)", "substrate": "GaN", "face": "0001", "method": "VASP. Each layer is strained to the substrate's lattice and relaxed in r²SCAN+rVV10. Its band edges are HSE06's, plus the shift that spin–orbit coupling gives the valence edge in r²SCAN. A superlattice of the two, relaxed in r²SCAN, lines them up. An alloy's conduction edge is the centre of its lowest unfolded valley.", "check_against_measurements": {"summary": "Against ten measured wurtzite junctions, all with GaN or ZnO as one side, changes in the barrier for holes were worse than predicting none. That comes from ScAlN on GaN, which missed a second-hand value (Jin et al., 2020, as quoted by Lonergan et al., 2026) by 0.79 eV. Our DFT code gives the same barrier within 0.01, and the cause is unchecked. Scandium was left out of these rules after that was seen. The other nine missed by 0.07 on average, where their measured barriers average only 0.11 and none is over 0.25, so they miss the bar too. Of four barriers for electrons, two came out at about half the measured value, and one at over twice it. Larger barriers are unchecked, and the gaps weren't scored.", "properties": {"barrier for electrons": {"bar": "missed, with only four measured junctions against the six needed, which were 0.18 eV off on barriers that average 0.33", "least_change_taken_as_resolved": "0.35 eV"}, "barrier for holes": {"bar": "missed, with an error in a change of 0.25 eV, or 0.09 without one junction with scandium, where predicting no change has 0.17 and the bar is half of that", "least_change_taken_as_resolved": "0.35 eV"}}, "failed": {"barrier for holes, counting one junction with scandium, which was then left out of the family": "an error in a change of 0.25 eV, against a bar of 0.09 and 0.17 for predicting no change"}}, "limits": "The atoms are at rest and the interfaces abrupt. Each layer is taken as coherent and uniform, whether or not it could be grown so. This method's gaps are mostly too small, by up to about 0.3 eV in cubic III–V compounds, 0.5 in cubic II–VI ones and 0.9 in ZnO, so it can close a narrow gap that is really open. On this polar face the layers' polarisation gives them fields. The barriers are the steps at the interfaces, without those. An alloy's small cell can split its top valence bands without any strain, which lifts its valence edge. The small cell also mixes the valleys, so the conduction edge can lie 0.3 eV above the cell's lowest level, and is then uncertain by about 0.1. The line-up is the mean over two cuts of the alloy's cell, of which the first is shown.", "definition": "A barrier is the step in energy that a carrier meets in passing from the first layer into the second, as the mean of the superlattice's two interfaces. For electrons it is the second layer's conduction edge less the first's, and for holes the first layer's valence edge less the second's.", "barriers_eV": {"HSE06": {"electrons": -0.339, "holes": -0.097}, "HSE06 with spin–orbit coupling": {"electrons": -0.339, "holes": -0.099}}, "alignment_as_calculated": "of type I, with both carriers in the second layer, though its smaller barrier is near enough to zero for the method's error to change the type", "fields_along_0001_in_the_superlattices_layers_MV_per_cm": [1.3, -1.8], "first_layer": {"material": "Al0.5Ga0.5N", "cell": "one special quasirandom structure of 32 atoms", "unstrained_a_by_Vegards_law_A": 3.142, "mean_strain_in_plane_percent": 1.27, "strain_along_growth_axis_percent": -0.5, "mean_tensile_stress_in_plane_GPa": 6.0, "mean_bond_lengths_A": {"Al–N": 1.906, "Ga–N": 1.957}, "band_gap_eV": {"HSE06": 4.12, "HSE06 with spin–orbit coupling": 4.121}, "HSE06_valleys_above_conduction_edge_eV": {"Γ": [0.0], "U": [1.61, 1.62, 1.62], "K": [2.23], "M": [2.25, 2.27, 2.3]}, "r2SCAN_splitting_of_top_two_valence_bands_by_strain_and_the_cells_low_symmetry_eV": 0.084, "structure_before_relaxing": {"cell_A": [[6.364, 0.0, 0.0], [-3.182, 5.511, 0.0], [0.0, 0.0, 10.075]], "symbols": ["Al", "N", "Al", "N", "Ga", "N", "Ga", "N", "Al", "N", "Al", "N", "Ga", "N", "Ga", "N", "Al", "N", "Ga", "N", "Al", "N", "Ga", "N", "Ga", "N", "Al", "N", "Ga", "N", "Al", "N"], "positions_A": [[0.0, 1.837, 1.259], [0.0, 1.837, 3.149], [1.591, 0.919, 3.778], [1.591, 0.919, 0.63], [0.0, 1.837, 6.297], [0.0, 1.837, 8.186], [1.591, 0.919, 8.816], [1.591, 0.919, 5.667], [-1.591, 4.593, 1.259], [-1.591, 4.593, 3.149], [0.0, 3.674, 3.778], [0.0, 3.674, 0.63], [-1.591, 4.593, 6.297], [-1.591, 4.593, 8.186], [0.0, 3.674, 8.816], [0.0, 3.674, 5.667], [3.182, 1.837, 1.259], [3.182, 1.837, 3.149], [4.773, 0.919, 3.778], [4.773, 0.919, 0.63], [3.182, 1.837, 6.297], [3.182, 1.837, 8.186], [4.773, 0.919, 8.816], [4.773, 0.919, 5.667], [1.591, 4.593, 1.259], [1.591, 4.593, 3.149], [3.182, 3.674, 3.778], [3.182, 3.674, 0.63], [1.591, 4.593, 6.297], [1.591, 4.593, 8.186], [3.182, 3.674, 8.816], [3.182, 3.674, 5.667]]}, "structure_after_relaxing": {"cell_A": [[6.364, 0.0, 0.0], [-3.182, 5.511, 0.0], [0.0, 0.0, 10.101]], "symbols": ["Al", "N", "Al", "N", "Ga", "N", "Ga", "N", "Al", "N", "Al", "N", "Ga", "N", "Ga", "N", "Al", "N", "Ga", "N", "Al", "N", "Ga", "N", "Ga", "N", "Al", "N", "Ga", "N", "Al", "N"], "positions_A": [[0.003, 1.836, 1.266], [0.034, 1.854, 3.161], [1.595, 0.919, 3.743], [1.593, 0.917, 0.713], [0.009, 1.838, 6.275], [0.005, 1.837, 8.224], [1.597, 0.92, 8.846], [1.63, 0.937, 5.647], [-1.597, 4.591, 1.264], [-1.597, 4.592, 3.171], [-0.006, 3.673, 3.743], [-0.037, 3.654, 0.701], [-1.593, 4.594, 6.276], [-1.627, 4.577, 8.237], [-0.005, 3.676, 8.846], [-0.002, 3.676, 5.636], [3.18, 1.844, 1.257], [3.146, 1.862, 3.148], [4.768, 0.926, 3.761], [4.771, 0.96, 0.695], [3.174, 1.842, 6.285], [3.175, 1.879, 8.19], [4.765, 0.925, 8.831], [4.736, 0.938, 5.715], [1.6, 4.587, 1.256], [1.596, 4.553, 3.208], [3.188, 3.669, 3.759], [3.223, 3.651, 0.635], [1.595, 4.584, 6.285], [1.625, 4.571, 8.251], [3.185, 3.668, 8.833], [3.185, 3.631, 5.653]]}}, "second_layer": {"material": "Al0.25Ga0.75N", "cell": "one special quasirandom structure of 32 atoms", "unstrained_a_by_Vegards_law_A": 3.162, "mean_strain_in_plane_percent": 0.63, "strain_along_growth_axis_percent": -0.18, "mean_tensile_stress_in_plane_GPa": 3.1, "mean_bond_lengths_A": {"Al–N": 1.901, "Ga–N": 1.952}, "band_gap_eV": {"HSE06": 3.684, "HSE06 with spin–orbit coupling": 3.683}, "HSE06_valleys_above_conduction_edge_eV": {"Γ": [0.0], "U": [1.89, 1.89, 1.88], "K": [2.65], "M": [2.69, 2.66, 2.66]}, "r2SCAN_splitting_of_top_two_valence_bands_by_strain_and_the_cells_low_symmetry_eV": 0.035, "structure_before_relaxing": {"cell_A": [[6.364, 0.0, 0.0], [-3.182, 5.511, 0.0], [0.0, 0.0, 10.217]], "symbols": ["Al", "N", "Ga", "N", "Ga", "N", "Ga", "N", "Ga", "N", "Al", "N", "Ga", "N", "Ga", "N", "Ga", "N", "Ga", "N", "Al", "N", "Ga", "N", "Ga", "N", "Ga", "N", "Al", "N", "Ga", "N"], "positions_A": [[0.0, 1.837, 1.277], [0.0, 1.837, 3.193], [1.591, 0.919, 3.831], [1.591, 0.919, 0.639], [0.0, 1.837, 6.386], [0.0, 1.837, 8.302], [1.591, 0.919, 8.94], [1.591, 0.919, 5.747], [-1.591, 4.593, 1.277], [-1.591, 4.593, 3.193], [0.0, 3.674, 3.831], [0.0, 3.674, 0.639], [-1.591, 4.593, 6.386], [-1.591, 4.593, 8.302], [0.0, 3.674, 8.94], [0.0, 3.674, 5.747], [3.182, 1.837, 1.277], [3.182, 1.837, 3.193], [4.773, 0.919, 3.831], [4.773, 0.919, 0.639], [3.182, 1.837, 6.386], [3.182, 1.837, 8.302], [4.773, 0.919, 8.94], [4.773, 0.919, 5.747], [1.591, 4.593, 1.277], [1.591, 4.593, 3.193], [3.182, 3.674, 3.831], [3.182, 3.674, 0.639], [1.591, 4.593, 6.386], [1.591, 4.593, 8.302], [3.182, 3.674, 8.94], [3.182, 3.674, 5.747]]}, "structure_after_relaxing": {"cell_A": [[6.364, 0.0, 0.0], [-3.182, 5.511, 0.0], [0.0, 0.0, 10.238]], "symbols": ["Al", "N", "Ga", "N", "Ga", "N", "Ga", "N", "Ga", "N", "Al", "N", "Ga", "N", "Ga", "N", "Ga", "N", "Ga", "N", "Al", "N", "Ga", "N", "Ga", "N", "Ga", "N", "Al", "N", "Ga", "N"], "positions_A": [[-0.002, 1.839, 1.278], [-0.004, 1.877, 3.183], [1.586, 0.923, 3.83], [1.555, 0.938, 0.673], [0.0, 1.843, 6.38], [-0.0, 1.839, 8.323], [1.593, 0.923, 8.95], [1.625, 0.94, 5.781], [-1.59, 4.59, 1.278], [-1.56, 4.571, 3.239], [0.001, 3.669, 3.828], [0.002, 3.634, 0.667], [-1.582, 4.59, 6.378], [-1.586, 4.593, 8.329], [0.007, 3.675, 8.951], [0.037, 3.692, 5.725], [3.183, 1.837, 1.269], [3.184, 1.839, 3.212], [4.776, 0.92, 3.839], [4.809, 0.936, 0.664], [3.184, 1.836, 6.385], [3.182, 1.833, 8.281], [4.771, 0.915, 8.94], [4.74, 0.9, 5.8], [1.589, 4.593, 1.28], [1.558, 4.574, 3.233], [3.179, 3.674, 3.85], [3.179, 3.676, 0.641], [1.586, 4.591, 6.372], [1.585, 4.593, 8.271], [3.175, 3.673, 8.927], [3.148, 3.654, 5.81]]}}, "superlattice_before_relaxing": {"cell_A": [[6.364, 0.0, 0.0], [-3.182, 5.511, 0.0], [0.0, 0.0, 30.508]], "symbols": ["Al", "N", "Al", "N", "Ga", "N", "Ga", "N", "Al", "N", "Al", "N", "Ga", "N", "Ga", "N", "Al", "N", "Ga", "N", "Al", "N", "Ga", "N", "Ga", "N", "Al", "N", "Ga", "N", "Al", "N", "Al", "N", "Al", "N", "Al", "N", "Al", "N", "Al", "N", "Ga", "N", "Ga", "N", "Al", "N", "Al", "N", "Ga", "N", "Ga", "N", "Ga", "N", "Ga", "N", "Al", "N", "Ga", "N", "Ga", "N", "Ga", "N", "Ga", "N", "Al", "N", "Ga", "N", "Ga", "N", "Ga", "N", "Al", "N", "Ga", "N", "Al", "N", "Ga", "N", "Ga", "N", "Al", "N", "Ga", "N", "Ga", "N", "Ga", "N", "Ga", "N"], "positions_A": [[0.003, 1.836, 1.266], [0.034, 1.854, 3.161], [1.595, 0.919, 3.743], [1.593, 0.917, 0.713], [0.009, 1.838, 6.275], [0.005, 1.837, 8.224], [1.597, 0.92, 8.846], [1.63, 0.937, 5.647], [-1.597, 4.591, 1.264], [-1.597, 4.592, 3.171], [-0.006, 3.673, 3.743], [-0.037, 3.654, 0.701], [-1.593, 4.594, 6.276], [-1.627, 4.577, 8.237], [-0.005, 3.676, 8.846], [-0.002, 3.676, 5.636], [3.18, 1.844, 1.257], [3.146, 1.862, 3.148], [4.768, 0.926, 3.761], [4.771, 0.96, 0.695], [3.174, 1.842, 6.285], [3.175, 1.879, 8.19], [4.765, 0.925, 8.831], [4.736, 0.938, 5.715], [1.6, 4.587, 1.256], [1.596, 4.553, 3.208], [3.188, 3.669, 3.759], [3.223, 3.651, 0.635], [1.595, 4.584, 6.285], [1.625, 4.571, 8.251], [3.185, 3.668, 8.833], [3.185, 3.631, 5.653], [0.003, 1.836, 11.366], [0.034, 1.854, 13.262], [1.595, 0.919, 13.844], [1.593, 0.917, 10.814], [-1.597, 4.591, 11.365], [-1.597, 4.592, 13.272], [-0.006, 3.673, 13.844], [-0.037, 3.654, 10.802], [3.18, 1.844, 11.358], [3.146, 1.862, 13.249], [4.768, 0.926, 13.862], [4.771, 0.96, 10.796], [1.6, 4.587, 11.357], [1.596, 4.553, 13.309], [3.188, 3.669, 13.86], [3.223, 3.651, 10.735], [-0.002, 1.839, 16.429], [-0.004, 1.877, 18.334], [1.586, 0.923, 18.981], [1.555, 0.938, 15.824], [0.0, 1.843, 21.531], [-0.0, 1.839, 23.474], [1.593, 0.923, 24.101], [1.625, 0.94, 20.932], [-1.59, 4.59, 16.43], [-1.56, 4.571, 18.39], [0.001, 3.669, 18.98], [0.002, 3.634, 15.818], [-1.582, 4.59, 21.53], [-1.586, 4.593, 23.48], [0.007, 3.675, 24.103], [0.037, 3.692, 20.877], [3.183, 1.837, 16.42], [3.184, 1.839, 18.363], [4.776, 0.92, 18.991], [4.809, 0.936, 15.815], [3.184, 1.836, 21.536], [3.182, 1.833, 23.433], [4.771, 0.915, 24.091], [4.74, 0.9, 20.952], [1.589, 4.593, 16.431], [1.558, 4.574, 18.385], [3.179, 3.674, 19.001], [3.179, 3.676, 15.793], [1.586, 4.591, 21.523], [1.585, 4.593, 23.422], [3.175, 3.673, 24.079], [3.148, 3.654, 20.961], [-0.002, 1.839, 26.667], [-0.004, 1.877, 28.572], [1.586, 0.923, 29.219], [1.555, 0.938, 26.062], [-1.59, 4.59, 26.668], [-1.56, 4.571, 28.628], [0.001, 3.669, 29.218], [0.002, 3.634, 26.056], [3.183, 1.837, 26.658], [3.184, 1.839, 28.601], [4.776, 0.92, 29.228], [4.809, 0.936, 26.053], [1.589, 4.593, 26.669], [1.558, 4.574, 28.623], [3.179, 3.674, 29.239], [3.179, 3.676, 26.031]]}, "superlattice_after_relaxing": {"cell_A": [[6.364, 0.0, 0.0], [-3.182, 5.511, 0.0], [0.0, 0.0, 30.508]], "symbols": ["Al", "N", "Al", "N", "Ga", "N", "Ga", "N", "Al", "N", "Al", "N", "Ga", "N", "Ga", "N", "Al", "N", "Ga", "N", "Al", "N", "Ga", "N", "Ga", "N", "Al", "N", "Ga", "N", "Al", "N", "Al", "N", "Al", "N", "Al", "N", "Al", "N", "Al", "N", "Ga", "N", "Ga", "N", "Al", "N", "Al", "N", "Ga", "N", "Ga", "N", "Ga", "N", "Ga", "N", "Al", "N", "Ga", "N", "Ga", "N", "Ga", "N", "Ga", "N", "Al", "N", "Ga", "N", "Ga", "N", "Ga", "N", "Al", "N", "Ga", "N", "Al", "N", "Ga", "N", "Ga", "N", "Al", "N", "Ga", "N", "Ga", "N", "Ga", "N", "Ga", "N"], "positions_A": [[0.002, 1.842, 1.257], [0.035, 1.859, 3.155], [1.595, 0.918, 3.744], [1.587, 0.917, 0.699], [0.009, 1.836, 6.283], [0.005, 1.837, 8.232], [1.598, 0.92, 8.856], [1.629, 0.936, 5.648], [-1.587, 4.59, 1.257], [-1.59, 4.592, 3.166], [-0.007, 3.673, 3.753], [-0.041, 3.649, 0.627], [-1.596, 4.593, 6.281], [-1.628, 4.576, 8.243], [-0.006, 3.676, 8.854], [-0.002, 3.675, 5.642], [3.176, 1.837, 1.256], [3.146, 1.857, 3.146], [4.768, 0.925, 3.761], [4.774, 0.96, 0.689], [3.174, 1.842, 6.287], [3.176, 1.88, 8.194], [4.764, 0.925, 8.843], [4.737, 0.938, 5.716], [1.583, 4.586, 1.252], [1.589, 4.552, 3.204], [3.188, 3.668, 3.75], [3.218, 3.654, 0.686], [1.596, 4.583, 6.291], [1.626, 4.571, 8.258], [3.186, 3.667, 8.846], [3.185, 3.631, 5.648], [0.004, 1.837, 11.378], [0.037, 1.857, 13.268], [1.586, 0.919, 13.869], [1.594, 0.916, 10.825], [-1.596, 4.59, 11.381], [-1.593, 4.593, 13.289], [-0.007, 3.668, 13.874], [-0.038, 3.655, 10.81], [3.179, 1.842, 11.381], [3.146, 1.859, 13.277], [4.777, 0.926, 13.885], [4.77, 0.96, 10.809], [1.597, 4.587, 11.375], [1.592, 4.552, 13.327], [3.188, 3.673, 13.875], [3.222, 3.649, 10.751], [0.005, 1.843, 16.413], [0.002, 1.879, 18.323], [1.586, 0.923, 18.972], [1.552, 0.936, 15.774], [-0.0, 1.844, 21.521], [0.0, 1.84, 23.471], [1.594, 0.924, 24.095], [1.626, 0.941, 20.928], [-1.588, 4.591, 16.409], [-1.558, 4.572, 18.376], [0.003, 3.67, 18.966], [-0.005, 3.63, 15.771], [-1.582, 4.59, 21.522], [-1.585, 4.594, 23.479], [0.009, 3.676, 24.098], [0.037, 3.693, 20.868], [3.174, 1.839, 16.405], [3.18, 1.84, 18.353], [4.777, 0.92, 18.97], [4.809, 0.939, 15.835], [3.186, 1.837, 21.527], [3.184, 1.835, 23.429], [4.772, 0.915, 24.088], [4.74, 0.901, 20.941], [1.586, 4.583, 16.409], [1.557, 4.571, 18.37], [3.179, 3.675, 18.988], [3.185, 3.675, 15.762], [1.587, 4.592, 21.513], [1.587, 4.594, 23.418], [3.175, 3.674, 24.077], [3.149, 3.654, 20.955], [0.001, 1.84, 26.666], [0.001, 1.879, 28.576], [1.583, 0.92, 29.235], [1.556, 0.94, 26.061], [-1.587, 4.593, 26.666], [-1.555, 4.575, 28.629], [-0.005, 3.666, 29.228], [0.004, 3.635, 26.059], [3.182, 1.836, 26.663], [3.181, 1.836, 28.614], [4.781, 0.926, 29.234], [4.809, 0.936, 26.059], [1.588, 4.593, 26.679], [1.555, 4.574, 28.645], [3.187, 3.676, 29.239], [3.179, 3.677, 26.037]]}, "run_times": ["r²SCAN+rVV10 relaxation of a strained layer in VASP, 2 runs (32 atoms): 1,066 to 1,285 s each on 16 vCPUs (AMD EPYC, Intel Xeon).", "r²SCAN and HSE06 levels of a strained layer in VASP, 2 runs (32 atoms): 1,725 to 2,444 s each on 16 vCPUs (AMD EPYC, Intel Xeon).", "r²SCAN levels of a strained layer, without and with spin–orbit coupling, in VASP, 2 runs (32 atoms): 636 to 875 s each on 16 vCPUs (Intel Xeon).", "r²SCAN relaxation of the superlattice in VASP, 2 runs (96 atoms): 1,954 to 2,641 s each on 60 vCPUs (AMD EPYC)."]}